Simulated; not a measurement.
{"formula": "Sc2Zn16Al", "space_group": "R3m", "property": "relaxed structure and formation energy", "method": {"name": "r²SCAN", "program": "dft", "known_error": "On alloys and other crystals with few anions or none in our tests, it missed measured formation enthalpies by 0.05 eV per atom and volumes by 1.5% on average. Its competing phases and elements may have used any of our builds. Put on one zero, their energies agreed within 0.13 meV per atom in nine of ten, but about one magnetic run in fifty ended in another state."}, "notes": ["A learned potential took the relaxation's first steps, and DFT finished it. No distortion of lower symmetry was looked for, except any that an order of spins or orbitals brings, so the crystal may be unstable against one.", "The hull is built from a list of measured and predicted phases of these elements, in the same method. Most of those were relaxed by a learned potential and then loosely by DFT, which in a few left the potential's cell as it was.", "In our tests the cohesive energies of 22 transition metals missed by 0.4 eV per atom on average, and a compound carries its elements' errors in proportion.", "The states at the Fermi level are averaged over about 0.1 eV.", "A label such as Sc1 counts that element's sites, in the structure's order.", "The formation energy is relative to hcp Sc (ferromagnetic in r²SCAN, unlike the real metal; the moments lower that metal by about 40 meV per Sc atom), hcp Zn and fcc Al.", "Our list of phases has no other structure of this formula, so none was compared."], "structure": {"cell": {"a": 8.756, "c": 12.855}, "sites": [["Sc", "3a", 0, 0, 0], ["Sc", "3a", 0, 0, 0.3345], ["Zn", "3a", 0, 0, 0.5646], ["Zn", "9b", 0.1608, 0.8392, 0.1539], ["Zn", "9b", 0.1653, 0.8347, 0.501], ["Zn", "9b", 0.1719, 0.8281, 0.8487], ["Zn", "18c", -0.0001, 0.3037, 0.6676], ["Al", "3a", 0, 0, 0.7651]], "relaxed_in": "r²SCAN", "before_relaxation": {"source": "a calculated one from the Alexandria database", "space_group": "R3m", "cell": {"a": 8.878, "c": 13.049}, "sites": [["Sc", "3a", 0, 0, 0], ["Sc", "3a", 0, 0, 0.3335], ["Zn", "3a", 0, 0, 0.5647], ["Zn", "9b", 0.1601, 0.8399, 0.153], ["Zn", "9b", 0.1655, 0.8345, 0.5004], ["Zn", "9b", 0.1724, 0.8276, 0.8483], ["Zn", "18c", 0, 0.3057, 0.667], ["Al", "3a", 0, 0, 0.765]]}}, "values": {"formation_energy_eV_per_atom": -0.212, "energy_above_hull_meV_per_atom": 1, "cohesive_energy_eV_per_atom": 2.06, "band_gap_eV": 0.0, "states_at_fermi_level_per_eV_per_atom": 0.2, "unenhanced_sommerfeld_coefficient_mJ_per_K2_per_mol_of_atoms": 0.46, "density_g_per_cm3": 6.79, "volume_Å3_per_atom": 14.97, "magnetic_order": "none", "dimensions_of_bonding": 3, "is_polar": true, "nearest_neighbours_Å": {"Zn–Zn": 2.47, "Zn–Al": 2.58, "Sc–Zn": 2.96, "Sc–Al": 3.02}, "neighbours": {"Sc1": "1 Al at 3.02 Å and 18 Zn at 3.06 to 3.39 Å", "Sc2": "19 Zn at 2.96 to 3.37 Å", "Zn1": "1 Al at 2.58 Å, 12 Zn (3 at 2.64, 3 at 2.80 and 6 at 2.97 Å) and 1 Sc at 2.96 Å", "Zn2": "9 Zn at 2.47 to 2.80 Å and 3 Sc (1 at 3.14, 1 at 3.27 and 1 at 3.37 Å) [distorted icosahedron]", "Zn3": "9 Zn at 2.53 to 2.64 Å, 1 Al at 2.70 Å and 2 Sc at 3.30 and 3.32 Å [icosahedron]", "Zn4": "8 Zn at 2.47 to 2.70 Å, 1 Al at 2.82 Å and 3 Sc (1 at 3.14, 1 at 3.25 and 1 at 3.39 Å) [distorted icosahedron]", "Zn5": "9 Zn at 2.53 to 2.97 Å, 1 Al at 2.94 Å and 2 Sc at 3.06 Å", "Al": "13 Zn at 2.58 to 2.94 Å and 1 Sc at 3.02 Å"}, "lowest_mixture_of_other_formulas": [{"formula": "Sc2Zn17", "space_group": "R-3m", "share_of_atoms": 0.571, "formation_energy_eV_per_atom": -0.212, "structure_is_by_analogy": true}, {"formula": "ScZn12", "space_group": "I4/mmm", "share_of_atoms": 0.358, "formation_energy_eV_per_atom": -0.163, "structure_is_from": "the Materials Project"}, {"formula": "ScAl3", "space_group": "Pm-3m", "share_of_atoms": 0.07, "formation_energy_eV_per_atom": -0.481, "structure_is_from": "the Materials Project"}], "energy_above_that_mixture_meV_per_atom": 1}, "notes_on_the_results": {"notes": ["The relaxed crystal is itself among the listed phases, one from Alexandria.", "No lower state came from starting with parallel or opposed spins."]}, "run_times": {"relaxation_and_ground_state": ["The learned potential PET-MAD, first guess at the structure, which DFT may not use (19 atoms): 10 s on 4 vCPUs (AMD EPYC).", "r²SCAN single point, 7 runs (19 atoms): from 19 s (112 k-points, light settings) to 37 s (112 k-points, spin-polarised, light settings) on 4 vCPUs (AMD EPYC), summing to 3.5 min.", "r²SCAN single point, 5 runs: from 12 s (38 atoms, 4×4×4 k-mesh, spin-polarised, light settings) to 31 s (38 atoms, 64 k-points, spin-polarised, light settings) on 16 vCPUs (AMD EPYC), summing to 1.8 min.", "r²SCAN relaxation (19 atoms, 175 k-points, 4 steps): 17 s on 16 vCPUs (AMD EPYC).", "r²SCAN single point with band energies (19 atoms, 175 k-points, bands at 98 k-points): 23 s on 16 vCPUs (AMD EPYC).", "Together these used 54 vCPU-minutes."]}}